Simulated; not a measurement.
{"formula": "Ca2V2O7", "space_group": "C2/m", "property": "point defect", "of": {"defect": "interstitial O"}, "method": {"name": "HSE06 supercell at one k-point, with the atoms held where r²SCAN left them after a search in PBEsol, and corrected for its size", "program": "VASP 6.6.1, with our DFT code for the band gap and the permittivities, and pydefect 0.10.1 for the correction", "known_error": "This sort of defect wasn't checked systematically, but donors' levels deeper than 0.1 eV were 0.3 eV from measured ones on average, and anion vacancies' 0.5 eV; it binds localised holes less deeply than our study in r²SCAN, by up to 2 eV in the widest gaps."}, "notes": ["Charges from +2 to −2 were calculated, in a supercell of 66 atoms whose images lie 9.9 Å apart. There, at one mean-value k-point, away from Γ, VASP relaxed 17 defect structures with PBEsol, and then, with r²SCAN, the best at each charge that the defect held. A relaxation stops, often at its first step in the second functional, once it is predicted to gain under 4 meV more in the first or 8 meV in the second, and that gain is counted. One that runs out of steps may have up to 50 meV left. The size correction (after Kumagai and Oba) uses a static permittivity of 8.1 to 10.2 by axis.", "VASP then ran HSE06 on six of the defect's structures and on the perfect cell, with the atoms held. Those are the states that were stable in r²SCAN or might become so, and the hybrid hasn't tested any other charge. The valence-band top is the perfect cell's highest level, moved by r²SCAN's step from its k-point to the true top, and the gap of 4.8 eV is HSE06's by our DFT code.", "Each charge's spin was chosen at a k-point that splits degenerate levels, and in PBEsol unless another came close there, so a higher one may be the true one. Only its likeliest places were calculated, so a lower one may have been missed. Only the nearest neighbours are listed, so longer bonds may be left out.", "The remaining notes are on the crystal's structure and ground state.", "In our tests on thirteen oxides of pentavalent V, the gap in r²SCAN was from 13% narrower than the measured one to 30% wider, and more often wider."], "caution": "Some of these results are doubtful; see the notes after them.", "values": {"host_band_gap_eV": 4.78, "stable_charges": [2, 1, 0, -2], "transition_levels": [{"charges": "+2/+1", "above_valence_band_eV": 1.76, "below_conduction_band_eV": 3.02}, {"charges": "+1/0", "above_valence_band_eV": 1.76, "below_conduction_band_eV": 3.02}, {"charges": "0/-2", "above_valence_band_eV": 3.08, "below_conduction_band_eV": 1.69}]}, "structure": {"cell": {"a": 7.221, "b": 9.262, "c": 4.951, "beta": 102.31}, "sites": [["Ca", "4g", 0, 0.3054, 0], ["V", "4i", 0.225, 0, 0.4105], ["O", "2c", 0, 0, 0.5], ["O", "4i", 0.3864, 0, 0.7123], ["O", "8j", 0.2408, 0.1503, 0.2227]], "relaxed_in": "r²SCAN", "starting_structure": "a calculated one from the Alexandria database"}, "ground_state": {"method": "r²SCAN", "program": "our DFT code", "energy_above_hull_meV_per_atom": 0, "magnetic_order": "none"}, "notes_on_the_results": {"notes": ["As the Fermi level rises through the gap, the defect's charge goes from +2 to +1, then 0, then −2. (+2/+1) lies 1.76 eV above the valence-band top and 3.02 eV below the conduction-band bottom. (+1/0) lies 1.76 eV above the valence-band top and 3.02 eV below the conduction-band bottom. (0/−2) lies 3.08 eV above the valence-band top and 1.69 eV below the conduction-band bottom. It takes more than one electron at once (negative U), and there the charge −1 lies 0.16 eV higher.", "Counting from the valence-band top, the study from r²SCAN's energies, in the same gap, has (+2/+1) at 1.59 eV; (+1/0) at 1.64 eV; (0/−1) unsettled at 2.66 eV; (−1/−2) at 2.98 eV. That study's energy at a charge of −1 isn't plain r²SCAN's, whose self-interaction tends to spread a carrier. The trapped hole's energy is taken from its orbital, as calculated in the same structure without that carrier.", "At a charge of −2, it has 2 V at 1.94 Å, 1 O at 2.34 Å and 1 Ca at 2.57 Å, and one O atom has moved 1.2 Å away from it. At a charge of 0, it has 1 O at 1.50 Å. At a charge of +1, with one unpaired electron and 87% of the atoms' spin on two O, it has 1 O at 1.31 Å. At a charge of +2, with two unpaired electrons and 95% of the atoms' spin on two O, it has 1 O at 1.23 Å, and 2 V atoms have moved 1.0 Å away from it.", "At a charge of +2, HSE06 leaves a force of 1.4 eV/Å, net of any in the perfect cell, on an atom, so that state might gain up to some tenths of an eV by relaxing. With self-interaction taken out, the study in r²SCAN traps a hole 2.98 eV from the valence-band top, at a charge of −1. Methods can differ by half an eV or more on such a carrier, even on one structure.", "The charge +1 is stable by only 0.01 eV, which is within this method's error, so it may not be stable at all. In such a compound of V, HSE06's gap may be too wide as well as too narrow, and the levels' depths err with it."]}, "run_times": {"this_property": ["Our DFT code, r²SCAN single point (11 atoms, 60 k-points): 8 s on 4 vCPUs (AMD EPYC).", "Our DFT code, HSE06 single point with band energies (11 atoms, 36 k-points, bands at 4 k-points): 43 s on 16 vCPUs (AMD EPYC).", "Our DFT code, r²SCAN single point with band energies (11 atoms, 135 k-points, bands at 4 k-points): 10 s on 4 vCPUs (AMD EPYC).", "Our DFT code, r²SCAN DFPT Γ-point phonons, permittivity and Born charges with their ground state (11 atoms, 60 k-points, further k-points of its own for the field's response): 19 s on 16 vCPUs (AMD EPYC).", "pydefect, finite-size charge corrections, 28 runs: 2 to 4 s each on 4 vCPUs, summing to 66 s.", "Its runs, timed or not, include those on the perfect crystal, and the semilocal search for the defect's structures."]}}